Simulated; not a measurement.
{"formula": "TiMn2P12", "space_group": "C2/c", "property": "vacancy", "of": {"defect": "Mn vacancy", "charge": 0}, "method": {"name": "r²SCAN supercell, relaxed in a fixed cell", "program": "dft", "known_error": "In 25 pure metals the vacancy's energy was 0.3 eV from the measured one on average and up to 1.1 eV off; no alloy or metallic compound was checked, and of magnetic compounds only two oxides, whose O vacancies were 0.3 and 0.9 eV too high."}, "notes": ["The remaining notes are on the crystal's structure and ground state.", "r²SCAN can give a metal moments that are too large, or that the real one lacks, and can choose the wrong order."], "caution": "The crystal's structure or ground state is in some doubt; see the notes after the results.", "values": {"formation_energy_with_its_atom_put_in_its_element_eV": null, "element_as": null, "change_of_net_moment_muB": null}, "structure": {"cell": {"a": 16.037, "b": 5.792, "c": 10.645, "beta": 115.22}, "sites": [["Ti", "4e", 0, 0.1972, 0.25], ["Mn", "8f", 0.1829, 0.3103, 0.0462], ["P", "8f", 0.0326, 0.4495, 0.9281], ["P", "8f", 0.0627, 0.148, 0.667], ["P", "8f", 0.1173, 0.0509, 0.508], ["P", "8f", 0.1572, 0.3254, 0.2438], ["P", "8f", 0.1782, 0.3266, 0.8364], ["P", "8f", 0.2261, 0.3202, 0.5744]], "relaxed_in": "r²SCAN", "starting_structure": "a calculated one from the Materials Project"}, "ground_state": {"method": "r²SCAN", "program": "dft", "energy_above_hull_meV_per_atom": 5, "magnetic_order": "ferromagnetic"}, "notes_on_the_results": {"notes": ["Its energy isn't settled. It changes the moments of atoms over 5.1 Å away by up to 0.7 μB, so the supercell has left the crystal's magnetic state. In a supercell of 60 atoms that repeats every 8.5 Å, the calculation gave 3.92 eV for the vacancy on Mn, against antiferromagnetic δ-Mn (space group Im-3m, lower in r²SCAN than its usual form). The cell's net moment changed by −0.62 μB. A lone vacancy's energy in this crystal may be very different, so nothing here counts as a value. A learned potential (PET-OMat) gave DFT its first guess.", "The remaining notes are on the crystal's structure and ground state.", "In its magnetic order, a distortion shifts atoms by up to 0.03 Å, which is averaged out in the structure that is given.", "The ground state's bands, in r²SCAN, touch or overlap only slightly, and that functional can close a real gap."]}, "run_times": {"this_property": ["The learned potential PET-OMat, relaxations of a supercell with a vacancy (59 atoms, 4 defect positions): 91 s on 16 vCPUs (AMD EPYC).", "r²SCAN relaxation in a fixed cell, 5 runs (24 k-points, spin-polarised): from 1.7 min (59 atoms, 6 steps) to 11 min (59 atoms, 9 steps) on 16 vCPUs, summing to 28 min.", "r²SCAN single point, 11 runs (spin-polarised): from 49 s (59 atoms, 24 k-points) to 15 min (59 atoms, 175 k-points) on 16 vCPUs, summing to 70 min.", "Together these used 27 vCPU-hours.", "Its runs, timed or not, include those on the perfect crystal, but not any shared ones behind its element's energy."]}}